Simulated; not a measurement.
{"formula": "Sr4CaO5", "space_group": "I4/m", "property": "point defect", "of": {"defect": "O vacancy", "site": ["O", "2b", 0, 0, 0.5]}, "method": {"name": "r²SCAN supercell at one k-point, searched from several starting structures in PBEsol, corrected for its size, and set against HSE06's band edges", "program": "VASP 6.6.1, with our DFT code for the band edges and the permittivity, and pydefect 0.10.1 for the correction", "known_error": "Seven anion vacancies' levels were 0.6 eV from measured ones on average; formation energies were 0.5 eV off for Schottky and Frenkel pairs, nearly all in halides, and a like calculation of neutral oxygen vacancies was 0.8 eV off."}, "notes": ["The remaining notes are on the crystal's structure and ground state.", "The gap in r²SCAN is typically 20 to 30% too narrow, by our tests."], "caution": "Some of these results are doubtful; see the notes after them.", "values": {"host_band_gap_eV": 4.89, "stable_charges": [2, 1, 0], "further_charges_may_be_stable": true, "transition_levels": [{"charges": "+2/+1", "above_valence_band_eV": 2.44, "below_conduction_band_eV": 2.45}, {"charges": "+1/0", "above_valence_band_eV": 4.01, "below_conduction_band_eV": 0.88}], "formation_energy_with_fermi_level_at_valence_band_top_eV": {"+2": -5.5, "+1": -3.06, "0": 0.95}, "formation_energy_with_fermi_level_in_mid_gap_eV": -0.62, "growth_for_these_energies": {"favours_the_defect": "most", "chemical_potentials_from_elements_at_0_K_eV": {"O": -5.95}, "in_equilibrium_with": ["the phases into which the crystal would decompose, in its place", "elemental Sr", "solid SrO from the Materials Project"]}, "opposite_growth": {"chemical_potentials_from_elements_at_0_K_eV": {"O": -1.1}, "in_equilibrium_with": ["the phases into which the crystal would decompose, in its place", "O₂ gas at 1000 K and 1 bar"], "adds_to_formation_energy_eV": 4.85}, "unpaired_electrons": {"+2": 0, "+1": 1, "0": 0}, "capture_of_a_carrier": {"charge_before": 2, "captures": "electron", "zero_phonon_line_eV": 2.45, "relaxation_energy_eV": 0.85, "mean_phonon_energy_meV": 45, "huang_rhys_factor": 18.8, "classical_barrier_to_nonradiative_capture_eV": 0.76, "emission_peak_if_radiative_eV": 1.6, "emission_width_at_300_K_eV": 0.55}}, "structure": {"cell": {"a": 8.044, "c": 5.101}, "sites": [["Sr", "8h", 0.2021, 0.3995, 0], ["Ca", "2a", 0, 0, 0], ["O", "2b", 0, 0, 0.5], ["O", "8h", 0.0952, 0.7102, 0]], "relaxed_in": "r²SCAN", "starting_structure": "a calculated one from the Alexandria database"}, "ground_state": {"method": "r²SCAN", "program": "our DFT code", "energy_above_hull_meV_per_atom": 20, "magnetic_order": "none"}, "notes_on_the_results": {"notes": ["Charges from +2 to 0 were calculated, in a supercell of 50 atoms whose images lie 9.5 Å apart. There, at one mean-value k-point, away from Γ, VASP relaxed six defect structures with PBEsol, and then, with r²SCAN, the best at each charge that the defect held. A relaxation stops, often at its first step in the second functional, once it is predicted to gain under 4 meV more in the first or 8 meV in the second, and that gain is counted. One that runs out of steps may have up to 50 meV left. The size correction (after Kumagai and Oba) uses a static permittivity of 18 to 23 by axis. Of two sites it is on the one that is lowest at a charge of +2, by 0.12 eV in PBEsol. Its other charges were started only there, and on another site its levels may differ.", "Aligned by the mean electrostatic potential, HSE06's valence-band top lies 0.74 eV below r²SCAN's, and its conduction-band bottom 0.32 eV above r²SCAN's, whose gap is 3.83 eV with the supercell's settings. Unless it is said below, a deep level stays put while those edges move, so its depth changes by that edge's shift.", "At a charge of +2, its 4 nearest Sr (at first 2.53 Å away) move about 0.15 Å outwards, and its 2 nearest Ca (at first 2.55 Å away) move about 0.3 Å outwards. At a charge of +1, with one unpaired electron and 64% of the atoms' spin on four Sr and two Ca, its 4 nearest Sr (at first 2.53 Å away) move about 0.1 Å outwards, and its 2 nearest Ca (at first 2.55 Å away) move about 0.2 Å outwards. At a charge of 0, its 4 nearest Sr (at first 2.53 Å away) move about 0.05 Å outwards, and its 2 nearest Ca (at first 2.55 Å away) move about 0.1 Å outwards.", "These energies put the crystal 20 meV per atom above its competing phases of other formulas, which is within the functional's error, so it is taken as level with them, which narrows the chemical potentials' range or fixes them.", "At a charge of +2 the defect can capture an electron from the conduction-band bottom, which frees 2.45 eV. The atoms then move, by 1.8 amu^½ Å in mass-weighted distance, and give 0.85 eV to phonons, so the emission peaks at 1.60 eV. Of that relaxation, 0.49 eV is the correction for the cell's size, mostly for the ions' polarisation beyond it. The motion and its forces are only those within the cell. By the forces that set off that motion, the phonons' mean energy is 45 meV, and so the Huang–Rhys factor is 19. That makes the band 0.46 eV wide at half its height in the cold, and 0.55 eV at 300 K. The two states' parabolas cross 0.76 eV up, which is the classical barrier to capture without light. Any error in HSE06's gap passes into these energies. Stiff modes rule the phonons' mean energy, so the Huang–Rhys factor is a lower bound. In our tests in GaN, this method's emission peaks were 0.15 to 0.9 eV too low.", "No run was made at a negative charge, since the search stops where PBEsol shows no level of the defect's own for more electrons, so such a state isn't ruled out.", "O₂ is taken as no richer than at 1000 K and 1 bar, and all else is at 0 K. With the Fermi level less than 3.06 eV above the valence-band top its energy is below zero, so it would form until it had pushed the Fermi level back.", "HSE06 often makes so wide a gap too narrow, by a few tenths of an eV or, in the widest, by over 2 eV, so levels may lie further from one edge or both than is given, and one just inside the true gap may be missed. The edges' error also passes into the formation energies of charged states, and of those with a shallow or localised carrier."]}, "run_times": {"this_property": ["Our DFT code, r²SCAN single point (10 atoms, 48 k-points): 6 s on 4 vCPUs (AMD EPYC).", "Our DFT code, HSE06 single point with band energies (10 atoms, 45 k-points, bands at 2 k-points): 27 s on 16 vCPUs (AMD EPYC).", "Our DFT code, r²SCAN single point with band energies (10 atoms, 6×6×6 k-mesh, bands at 4 k-points): 10 s on 4 vCPUs (AMD EPYC).", "Our DFT code, r²SCAN DFPT Γ-point phonons, permittivity and Born charges with their ground state (10 atoms, 48 k-points, further k-points of its own for the field's response): 15 s on 16 vCPUs (AMD EPYC).", "pydefect, finite-size charge corrections, 8 runs: 2 s each on 4 vCPUs (Intel Xeon), summing to 16 s.", "Its runs, timed or not, include those on the perfect crystal, and any on an element, but not those behind its hull of competing phases."]}}